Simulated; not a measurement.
{"formula": "Pd5InBi2", "space_group": "I4/mmm", "property": "Bader charges", "method": {"name": "r²SCAN, with Bader's analysis of the density", "program": "our DFT code", "known_error": "In our tests on over 100 crystals, our DFT code's and VASP's mean charges of an element differed by 0.01 e in the median, and by about 0.3 e at most, in perchlorates, where our DFT code's match a calculation with all the electrons."}, "notes": ["Sites are numbered by element in the order of the structure's list, and are given only where an element's atoms differ by 0.05 e or more.", "A Bader charge is not an oxidation state: in a salt it's usually smaller, and in an alloy it also counts how the atoms share the space.", "Our own script averages the atoms' charges, and gives any maximum of the density on a bond between two like atoms of a non-metal or metalloid to those atoms.", "Electrons between the atoms, as in an electride, count as an atom's unless the density has a maximum there.", "The values leave out spin–orbit coupling."], "structure": {"cell": {"a": 4.733, "c": 13.317}, "sites": [["Pd", "2a", 0, 0, 0], ["Pd", "8g", 0, 0.5, 0.1115], ["In", "2b", 0, 0, 0.5], ["Bi", "4e", 0, 0, 0.2304]], "relaxed_in": "r²SCAN", "starting_structure": "a calculated one from the Alexandria database"}, "values": {"mean_charges_e": {"Pd": -0.32, "In": 0.75, "Bi": 0.42}, "charges_of_unlike_sites_e": {"Pd1": -0.19, "Pd2": -0.35}, "mean_basin_volumes_Å3": {"Pd": 17.8, "In": 16.2, "Bi": 21.9}}, "ground_state": {"method": "r²SCAN", "program": "our DFT code", "energy_above_hull_meV_per_atom": 108, "magnetic_order": "none"}, "run_times": {"this_property": ["Our DFT code, r²SCAN single point with Bader charges (8 atoms, 576 k-points): 20 s on 4 vCPUs (AMD EPYC)."]}}